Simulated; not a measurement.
{"series": "surface segregation, as the cover changes (dopant: Bi; crystal: Ge; face: (001)-2×1; in a cell of four dimers)", "what_changes": "the cover", "about": "These values are gathered from the members' own records, and the series may have further members that aren't given here. A pair of members is compared in the methods that have both. The methods disagree on it if two put it in opposite orders, each by more than any stated margin, and it's otherwise too close to tell if one is within that margin. Signs are counted likewise. A percentage is null where the mean size is within the margin. Agreement between methods doesn't show that they're right.", "quantities": [{"quantity": "the segregation energy from a deep layer to the lowest site in the outermost layer of the atoms that it replaces, with any cover left in place, in eV", "methods_and_checks": ["Plane-wave PAW DFT on slabs in the DFT code, with no zero-point terms. The structures were relaxed with r²SCAN+rVV10, and any other method is a single point on those. This sort of step missed our check against measurements. Against 6 measured segregation enthalpies on Si(001) and Ge(001), r²SCAN+rVV10 was off by 0.29 eV on average (53% of their mean size), and too low in 4. On the same structures the error was 0.30 eV (53%) in HSE06-D3(BJ), 0.26 eV (47%) in rev-vdW-DF2, 0.28 eV (51%) in RPBE. Of 9 differences over 0.3 eV between those cases, r²SCAN+rVV10 had the right sign in 8, and was off by 0.39 eV (72%) on average. The references are all one laboratory's, from growth that may not have reached equilibrium, and no compound was checked. RPBE has no dispersion term, so can put a state that dispersion binds, as it does a large adsorbed molecule, far too high. The methods' agreement is therefore also counted without it. "], "members": [{"member": "Cl", "note": "Other bonds changed too, so its value isn't this step's."}, {"member": "H", "note": "Its own record lists a doubt.", "r²SCAN+rVV10": -0.33, "HSE06-D3(BJ)": -0.36, "rev-vdW-DF2": -0.16, "RPBE": -0.19}, {"member": "none", "note": "Its own record lists a doubt.", "r²SCAN+rVV10": -1.67, "HSE06-D3(BJ)": -1.42, "rev-vdW-DF2": -1.67, "RPBE": -1.8}], "agreement": {"margin": 0.03, "all methods but RPBE": {"on_each_member's_sign": {"agree": 2, "disagree": 0}, "on_each_pair's_order": {"agree": 1, "disagree": 0}}, "all methods": {"on_each_member's_sign": {"agree": 2, "disagree": 0}, "on_each_pair's_order": {"agree": 1, "disagree": 0}}, "HSE06-D3(BJ) against r²SCAN+rVV10": {"on_each_member's_sign": {"agree": 2, "disagree": 0}, "on_each_pair's_order": {"agree": 1, "disagree": 0}, "mean_difference": 0.11, "mean_absolute_difference_as_percent_of_the_mean_size": 14.0, "mean_absolute_difference_in_changes_between_members_as_percent_of_their_mean_size": 20.9}, "rev-vdW-DF2 against r²SCAN+rVV10": {"on_each_member's_sign": {"agree": 2, "disagree": 0}, "on_each_pair's_order": {"agree": 1, "disagree": 0}, "mean_difference": 0.085, "mean_absolute_difference_as_percent_of_the_mean_size": 8.5, "mean_absolute_difference_in_changes_between_members_as_percent_of_their_mean_size": 12.7}, "RPBE against r²SCAN+rVV10": {"on_each_member's_sign": {"agree": 2, "disagree": 0}, "on_each_pair's_order": {"agree": 1, "disagree": 0}, "mean_difference": 0.005, "mean_absolute_difference_as_percent_of_the_mean_size": 13.5, "mean_absolute_difference_in_changes_between_members_as_percent_of_their_mean_size": 20.1}}}, {"quantity": "the segregation energy from a deep layer to the lowest site in the second outermost layer of the atoms that it replaces, with any cover left in place, in eV", "methods_and_checks": ["Plane-wave PAW DFT on slabs in the DFT code, with no zero-point terms. The structures were relaxed with r²SCAN+rVV10, and any other method is a single point on those. This sort of step missed our check against measurements. Against 6 measured segregation enthalpies on Si(001) and Ge(001), r²SCAN+rVV10 was off by 0.29 eV on average (53% of their mean size), and too low in 4. On the same structures the error was 0.30 eV (53%) in HSE06-D3(BJ), 0.26 eV (47%) in rev-vdW-DF2, 0.28 eV (51%) in RPBE. Of 9 differences over 0.3 eV between those cases, r²SCAN+rVV10 had the right sign in 8, and was off by 0.39 eV (72%) on average. The references are all one laboratory's, from growth that may not have reached equilibrium, and no compound was checked. RPBE has no dispersion term, so can put a state that dispersion binds, as it does a large adsorbed molecule, far too high. The methods' agreement is therefore also counted without it. "], "members": [{"member": "Cl", "note": "Its own record lists a doubt.", "r²SCAN+rVV10": -0.38, "HSE06-D3(BJ)": -0.31, "rev-vdW-DF2": -0.34, "RPBE": -0.29}, {"member": "H", "note": "Its own record lists a doubt.", "r²SCAN+rVV10": -0.28, "HSE06-D3(BJ)": -0.26, "rev-vdW-DF2": -0.22, "RPBE": -0.21}, {"member": "none", "note": "Its own record lists a doubt.", "r²SCAN+rVV10": -0.73, "HSE06-D3(BJ)": -0.69, "rev-vdW-DF2": -0.64, "RPBE": -0.63}], "agreement": {"margin": 0.03, "all methods but RPBE": {"on_each_member's_sign": {"agree": 3, "disagree": 0}, "on_each_pair's_order": {"agree": 3, "disagree": 0}}, "all methods": {"on_each_member's_sign": {"agree": 3, "disagree": 0}, "on_each_pair's_order": {"agree": 3, "disagree": 0}}, "HSE06-D3(BJ) against r²SCAN+rVV10": {"on_each_member's_sign": {"agree": 3, "disagree": 0}, "on_each_pair's_order": {"agree": 3, "disagree": 0}, "mean_difference": 0.0433, "mean_absolute_difference_as_percent_of_the_mean_size": 9.4, "mean_absolute_difference_in_changes_between_members_as_percent_of_their_mean_size": 11.1}, "rev-vdW-DF2 against r²SCAN+rVV10": {"on_each_member's_sign": {"agree": 3, "disagree": 0}, "on_each_pair's_order": {"agree": 3, "disagree": 0}, "mean_difference": 0.0633, "mean_absolute_difference_as_percent_of_the_mean_size": 13.7, "mean_absolute_difference_in_changes_between_members_as_percent_of_their_mean_size": 11.1}, "RPBE against r²SCAN+rVV10": {"on_each_member's_sign": {"agree": 3, "disagree": 0}, "on_each_pair's_order": {"agree": 3, "disagree": 0}, "mean_difference": 0.0867, "mean_absolute_difference_as_percent_of_the_mean_size": 18.7, "mean_absolute_difference_in_changes_between_members_as_percent_of_their_mean_size": 6.7}}}, {"quantity": "the segregation energy from a deep layer to a bare top site, whose covering atom goes to the gas as half a molecule, in eV", "methods_and_checks": ["Plane-wave PAW DFT on slabs in the DFT code, with no zero-point terms. The structures were relaxed with r²SCAN+rVV10, and any other method is a single point on those. This sort of step missed our check against measurements. Against 6 measured segregation enthalpies on Si(001) and Ge(001), r²SCAN+rVV10 was off by 0.29 eV on average (53% of their mean size), and too low in 4. On the same structures the error was 0.30 eV (53%) in HSE06-D3(BJ), 0.26 eV (47%) in rev-vdW-DF2, 0.28 eV (51%) in RPBE. Of 9 differences over 0.3 eV between those cases, r²SCAN+rVV10 had the right sign in 8, and was off by 0.39 eV (72%) on average. The references are all one laboratory's, from growth that may not have reached equilibrium, and no compound was checked. RPBE has no dispersion term, so can put a state that dispersion binds, as it does a large adsorbed molecule, far too high. The methods' agreement is therefore also counted without it. "], "members": [{"member": "Cl", "note": "Its own record lists a doubt.", "r²SCAN+rVV10": -0.38, "HSE06-D3(BJ)": -0.43, "rev-vdW-DF2": -0.29, "RPBE": -0.58}, {"member": "H", "note": "Its own record lists a doubt.", "r²SCAN+rVV10": -1.69, "HSE06-D3(BJ)": -1.71, "rev-vdW-DF2": -1.5, "RPBE": -1.64}], "agreement": {"margin": 0.03, "all methods but RPBE": {"on_each_member's_sign": {"agree": 2, "disagree": 0}, "on_each_pair's_order": {"agree": 1, "disagree": 0}}, "all methods": {"on_each_member's_sign": {"agree": 2, "disagree": 0}, "on_each_pair's_order": {"agree": 1, "disagree": 0}}, "HSE06-D3(BJ) against r²SCAN+rVV10": {"on_each_member's_sign": {"agree": 2, "disagree": 0}, "on_each_pair's_order": {"agree": 1, "disagree": 0}, "mean_difference": -0.035, "mean_absolute_difference_as_percent_of_the_mean_size": 3.4, "mean_absolute_difference_in_changes_between_members_as_percent_of_their_mean_size": 2.3}, "rev-vdW-DF2 against r²SCAN+rVV10": {"on_each_member's_sign": {"agree": 2, "disagree": 0}, "on_each_pair's_order": {"agree": 1, "disagree": 0}, "mean_difference": 0.14, "mean_absolute_difference_as_percent_of_the_mean_size": 13.5, "mean_absolute_difference_in_changes_between_members_as_percent_of_their_mean_size": 7.6}, "RPBE against r²SCAN+rVV10": {"on_each_member's_sign": {"agree": 2, "disagree": 0}, "on_each_pair's_order": {"agree": 1, "disagree": 0}, "mean_difference": -0.075, "mean_absolute_difference_as_percent_of_the_mean_size": 12.1, "mean_absolute_difference_in_changes_between_members_as_percent_of_their_mean_size": 19.1}}}]}